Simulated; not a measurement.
{"formula": "Li5SbSe4", "space_group": "Immm", "property": "Mössbauer parameters", "of": {"nucleus": "121Sb"}, "method": {"name": "r²SCAN", "program": "dft", "known_error": "In our tests its isomer shifts missed 16 measured ones by 0.5 mm/s on average, and its quadrupole couplings missed 83 measured ones of various elements, three of them Sb's, by 10% in the median."}, "notes": ["The parameters are for atoms at rest. Velocities are for the γ ray of 37.13 keV. The coupling is eQVzz, for the ground level's tabulated quadrupole moment Q of −543 mb (Stone, IAEA, INDC(NDS)-0833, 2021).", "The isomer shift is against InSb, from the density at the nucleus by a straight line that is fitted to the measured shifts of 16 sites. In our tests that line put InSb itself at +0.47 mm/s, and not at zero. How well it ranks similar crystals hasn't been tested.", "Spin–orbit coupling is left out, which can move the gradients at and beside Sb. In our tests it moved some heavy elements' by next to nothing, and Bi's in Bi₂Se₃ by over half.", "The remaining notes are on the crystal's structure and ground state.", "The gap in r²SCAN is typically 20 to 30% too narrow, by our tests."], "structure": {"cell": {"a": 4.084, "b": 7.508, "c": 13.882}, "sites": [["Li", "2a", 0, 0, 0], ["Li", "8l", 0, 0.2059, 0.3207], ["Sb", "2d", 0.5, 0, 0.5], ["Se", "4h", 0, 0.2688, 0.5], ["Se", "4j", 0.5, 0, 0.2872]], "relaxed_in": "r²SCAN", "starting_structure": "a calculated one from the Alexandria database"}, "values": {"sites": {"Sb": {"isomer_shift_mm_per_s": -8.42, "quadrupole_coupling_mm_per_s": -1.2, "Vzz_1e21_V_per_m2": 2.74, "asymmetry": 0.51, "Vzz_axis": "along c (towards a neighbouring Se)"}}}, "ground_state": {"method": "r²SCAN", "program": "dft", "energy_above_hull_meV_per_atom": 58, "magnetic_order": "none"}, "notes_on_the_results": {"notes": ["By Löwdin's projections, Sb's valence shell holds 1.94 s and 2.39 p electrons, of which the p orbital along the axis of Vzz holds 0.80 electrons, and the two across it 0.79 each on average. These counts move charge from anions to cations, so they compare only between sites with like neighbours, and to about 0.03 electron. In our tests an imbalance of under 0.2 electron followed the gradient poorly. In a few test crystals an s electron was worth about −19 mm/s of shift, and a p electron +1."]}, "run_times": {"this_property": ["r²SCAN single point with electric field gradients (10 atoms, 192 k-points): 32 s on 4 vCPUs (Intel Xeon).", "r²SCAN single point (10 atoms, 192 k-points): 25 s on 4 vCPUs (Intel Xeon).", "Together these used 3.8 vCPU-minutes."]}}